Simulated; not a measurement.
{"material": "amorphous SiO₂/largely crystalline HfO₂ with an oxide layer of 50% Ca and 50% Nb, at 3.6×10¹⁴ cations/cm²", "family": "thinner and thicker dipole layers between amorphous silica and largely crystalline hafnia", "design": {"dopant": "Ca", "codopant": "Nb", "share": 50, "cations": 4}, "added_cations_1e14_per_cm2": {"Ca": 1.81, "Nb": 1.81}, "method": "Learned potentials made this structure. NEP89 quenched the two films, and PET-MAD relaxed them, and then, with every mass set to 25 u, melted the middle of the stack at 5000 K, held it at 3200 K for 4.5 ps, cooled it to 1400 K in 9 ps and then to 100 K, and relaxed it. r²SCAN at 500 eV (PAW, Γ point, dipole correction) then relaxed it for up to 12 steps, towards 0.12 eV/Å. Atoms tagged 0 stayed where the potentials put them, and those tagged 2 moved as one body. The undoped stacks' and crystalline oxides' values were calculated beforehand in the DFT code, with the same PAW files. A threshold shift is the vacuum step of a blank, which is the same stack with a layer of HfO₂, less this stack's. The blank's layer has as many cations as this one. What HSE06 adds to the blank is taken from a blank with eight. No cell was tested for whether bonds still join the silica to the hafnia.", "check_against_measurements": "At this dose the method failed its check. With La, Al and Y, mean shifts from the blank were 0.165 V off, where predicting no shift gives 0.166, though the three came out in the measured order. From the stack with no layer, which wasn't the check's zero, they were 0.05 V off. The measured values were interpolated or scaled from other doses, and the other elements and quantities are unchecked at this one. No measured shift was compared for Ca. No measured shift was compared for Nb.", "limits": "There is no silicon channel, gate metal or fixed charge, and the layer was put at the interface by hand. The potentials have no explicit long-range electrostatics. PET-MAD's energies favour large dipoles more than r²SCAN's do, so it probably exaggerates differences between layers. The slab's free faces can set its gap. The melt's height is fixed by an assumed volume for each oxide, which the added thickness mostly repeats.", "note": "This is one small glass. Its step scatters from glass to glass by 0.6 to 1.2 V, depending on the layer, so only the mean of many is a prediction. A state's shares are as the DFT code divides it among the atoms, and another division would give other shares.", "zero_of_the_shifts": "The blank only adds HfO₂ to HfO₂, which should shift nothing, yet its vacuum step lies 0.21 ± 0.05 V from that of the stack with no layer, for an unknown cause. So the zero of these shifts is unsure by about that much, and those from the blank were mostly more negative than the measured ones.", "threshold_shift_of_all_cells_V": {"mean": -0.224, "standard_error": 0.067, "cells": 128, "mean_from_the_stack_with_no_layer": -0.011}, "r2SCAN": {"vacuum_step_hafnia_less_silica_eV": -2.766, "slab_gap_eV": 1.091, "highest_filled_state_shares": {"O": 0.94, "Si": 0.03, "Hf": 0.0, "Nb": 0.0, "Ca": 0.02}, "lowest_empty_state_shares": {"O": 0.34, "Si": 0.0, "Hf": 0.07, "Nb": 0.59, "Ca": 0.0}, "threshold_shift_V": 2.103, "largest_force_left_eV_per_angstrom": 0.379, "dopants": {"Ca": {"effective_coordination_number": 3.54, "oxygen_bond_angstrom": 2.235, "share_of_its_oxygens_on_Si": 0.56, "share_of_its_oxygens_on_Hf": 0.44}, "Nb": {"effective_coordination_number": 5.22, "oxygen_bond_angstrom": 1.979, "share_of_its_oxygens_on_Si": 0.0, "share_of_its_oxygens_on_Hf": 0.92}}, "Si_O_Si_bridges": 44, "oxygens_on_one_Si": 8, "O_O_bonds": 0}, "structure_from_the_learned_potentials": {"cell_angstrom": [10.5, 10.5, 28.0], "elements": "O O O O O O O O O Si O O Si Si O Si Si Si O O O O O O O Si O O O O O Si O O O O O O O O O O Si Si Si O Si O O O Si O O O Si Si O O Si Si Si O Si O Si Si O O Si O Si Si O Hf O O Hf Hf Hf O O Hf Hf O O O O Hf O O O O Hf Hf Hf Hf Hf O O O O Hf Hf O O O Hf O Hf O O O Hf Hf O O Hf O O Hf O Hf O O O Hf Hf O O O O O O Hf O O O O O O O O O O O O O O Nb Nb O Ca Ca O O", "tags": "01101110110101000101001000100111001000011100110111111101000100000100111121112212122111121122111111222112222212221121222222121221111122122212111111111111111", "positions_angstrom": [[2.528, 2.356, 7.892], [9.397, 8.129, 10.605], [2.507, 5.419, 10.327], [9.384, 2.866, 5.619], [3.014, 0.032, 10.944], [1.02, 4.034, 12.357], [10.228, 6.921, 14.667], [5.701, 1.542, 8.277], [4.788, 1.964, 10.754], [2.929, 6.806, 9.727], [9.777, 0.232, 5.889], [7.153, 7.244, 9.822], [1.121, 2.605, 8.666], [2.08, 9.257, 11.264], [4.651, 5.591, 5.349], [5.046, 5.304, 8.503], [5.757, 1.38, 6.664], [9.901, 9.529, 9.897], [10.267, 6.33, 7.704], [0.282, 1.52, 12.709], [6.161, 8.542, 8.007], [0.676, 4.146, 8.509], [6.376, 8.57, 13.349], [8.3, 8.687, 6.337], [2.06, 7.514, 8.49], [2.782, 2.344, 6.273], [4.718, 0.209, 12.818], [6.246, 7.569, 5.564], [6.214, 5.723, 7.472], [2.89, 7.903, 10.939], [5.49, 8.947, 10.905], [8.468, 6.803, 10.619], [2.756, 3.814, 5.585], [6.211, 10.37, 6.19], [7.321, 2.14, 10.216], [10.495, 1.789, 7.824], [9.468, 9.701, 8.343], [2.093, 6.323, 6.18], [4.251, 1.66, 6.051], [7.252, 10.062, 9.594], [1.222, 2.261, 10.239], [9.374, 0.377, 10.639], [6.706, 8.83, 6.51], [8.045, 3.649, 6.205], [5.912, 9.729, 12.285], [7.172, 0.224, 12.09], [3.29, 5.213, 6.168], [5.462, 6.188, 13.515], [1.582, 9.162, 12.816], [4.544, 6.634, 9.315], [3.836, 1.127, 11.75], [5.593, 4.039, 9.375], [3.402, 2.818, 18.256], [7.895, 6.544, 12.152], [1.117, 7.121, 7.219], [7.801, 0.655, 10.659], [1.428, 1.684, 5.624], [7.371, 4.934, 5.377], [9.78, 4.975, 8.471], [1.157, 2.538, 11.872], [6.162, 5.963, 5.866], [6.855, 2.518, 6.229], [9.676, 9.382, 6.772], [8.59, 4.231, 7.645], [10.389, 1.69, 6.193], [6.427, 8.666, 9.578], [3.717, 4.89, 7.698], [0.492, 8.458, 6.527], [6.851, 6.984, 13.308], [9.154, 5.506, 9.913], [5.83, 2.453, 9.615], [8.946, 6.834, 15.583], [3.566, 9.066, 22.651], [4.283, 6.812, 15.067], [3.792, 4.615, 15.232], [1.096, 2.387, 16.635], [1.816, 2.666, 22.221], [1.817, 7.915, 22.218], [0.05, 3.961, 17.335], [7.068, 6.625, 22.587], [5.458, 8.23, 16.752], [3.566, 5.251, 21.12], [5.317, 7.914, 22.219], [8.73, 0.098, 17.091], [8.738, 2.991, 16.971], [3.548, 6.505, 16.943], [7.176, 5.472, 18.958], [0.07, 0.001, 21.12], [10.48, 8.049, 18.798], [1.833, 4.89, 17.264], [0.064, 3.816, 22.644], [5.315, 9.381, 20.831], [1.772, 1.556, 18.445], [5.214, 1.694, 18.525], [5.251, 6.87, 18.432], [1.336, 8.161, 14.538], [7.116, 4.132, 17.442], [8.761, 8.084, 16.694], [0.067, 6.627, 22.587], [3.568, 1.376, 22.593], [1.817, 4.13, 20.829], [7.048, 9.468, 17.381], [0.062, 9.44, 17.227], [8.819, 9.385, 20.827], [1.819, 1.403, 20.639], [8.82, 6.656, 20.633], [8.816, 2.664, 22.214], [0.068, 9.068, 22.645], [8.801, 1.562, 18.542], [7.064, 3.814, 22.64], [5.313, 1.402, 20.633], [7.068, 1.375, 22.584], [8.897, 6.878, 18.598], [1.851, 6.69, 18.345], [5.316, 6.653, 20.635], [7.586, 6.738, 14.757], [5.315, 2.664, 22.214], [8.816, 4.133, 20.826], [8.822, 1.405, 20.631], [0.066, 5.25, 21.119], [1.819, 6.652, 20.635], [7.067, 10.498, 21.118], [0.064, 0.273, 18.894], [3.567, 3.817, 22.646], [0.034, 2.785, 18.911], [7.066, 5.25, 21.118], [3.567, 10.499, 21.124], [3.725, 5.486, 19.017], [5.292, 0.203, 17.044], [2.814, 2.161, 12.481], [3.553, 8.237, 18.626], [3.611, 0.372, 18.964], [1.82, 9.379, 20.827], [8.818, 7.917, 22.215], [7.005, 0.232, 18.965], [3.566, 6.625, 22.59], [0.067, 1.375, 22.59], [5.314, 4.131, 20.824], [1.999, 10.408, 17.16], [7.067, 9.066, 22.644], [10.493, 5.492, 18.891], [7.096, 8.007, 18.726], [7.049, 2.726, 18.87], [0.305, 9.749, 15.262], [1.269, 7.781, 16.742], [8.937, 5.591, 16.736], [2.685, 6.727, 14.019], [3.328, 8.842, 15.439], [3.727, 9.492, 17.2], [3.825, 4.45, 17.025], [5.44, 3.092, 16.972], [1.252, 1.153, 14.511], [2.911, 5.007, 12.401], [0.966, 9.478, 10.125], [5.682, 5.539, 16.894]]}, "structure_after_r2SCAN": {"cell_angstrom": [10.5, 10.5, 28.0], "elements": "O O O O O O O O O Si O O Si Si O Si Si Si O O O O O O O Si O O O O O Si O O O O O O O O O O Si Si Si O Si O O O Si O O O Si Si O O Si Si Si O Si O Si Si O O Si O Si Si O Hf O O Hf Hf Hf O O Hf Hf O O O O Hf O O O O Hf Hf Hf Hf Hf O O O O Hf Hf O O O Hf O Hf O O O Hf Hf O O Hf O O Hf O Hf O O O Hf Hf O O O O O O Hf O O O O O O O O O O O O O O Nb Nb O Ca Ca O O", "tags": "01101110110101000101001000100111001000011100110111111101000100000100111121112212122111121122111111222112222212221121222222121221111122122212111111111111111", "positions_angstrom": [[2.528, 2.356, 7.892], [9.605, 8.116, 10.569], [2.595, 5.385, 10.278], [9.384, 2.866, 5.619], [3.263, -0.001, 10.632], [1.23, 4.083, 12.346], [10.296, 6.883, 14.186], [5.701, 1.542, 8.277], [4.834, 2.066, 10.794], [2.964, 6.778, 9.681], [9.777, 0.232, 5.889], [7.352, 7.274, 9.677], [1.121, 2.605, 8.666], [2.22, 9.33, 11.044], [4.651, 5.591, 5.349], [5.046, 5.304, 8.503], [5.757, 1.38, 6.664], [9.988, 9.554, 9.858], [10.267, 6.33, 7.704], [0.17, 1.69, 12.697], [6.161, 8.542, 8.007], [0.676, 4.146, 8.509], [6.225, 8.453, 13.393], [8.3, 8.687, 6.337], [2.06, 7.514, 8.49], [2.782, 2.344, 6.273], [4.712, 0.135, 12.719], [6.246, 7.569, 5.564], [6.214, 5.723, 7.472], [2.92, 7.904, 10.863], [5.603, 8.77, 10.925], [8.623, 6.834, 10.525], [2.756, 3.814, 5.585], [6.211, 10.37, 6.19], [7.341, 2.103, 10.257], [10.495, 1.789, 7.824], [9.468, 9.701, 8.343], [2.093, 6.323, 6.18], [4.251, 1.66, 6.051], [7.234, 10.072, 9.61], [1.199, 2.26, 10.235], [9.394, 0.32, 10.681], [6.706, 8.83, 6.51], [8.045, 3.649, 6.205], [5.916, 9.647, 12.261], [7.209, 0.102, 12.121], [3.29, 5.213, 6.168], [5.532, 6.049, 13.263], [1.754, 9.356, 12.609], [4.595, 6.651, 9.305], [3.874, 1.084, 11.628], [5.639, 4.045, 9.365], [3.642, 2.734, 17.823], [7.997, 6.633, 12.029], [1.117, 7.121, 7.219], [7.826, 0.614, 10.69], [1.428, 1.684, 5.624], [7.371, 4.934, 5.377], [9.78, 4.975, 8.471], [1.143, 2.599, 11.854], [6.162, 5.963, 5.866], [6.855, 2.518, 6.229], [9.676, 9.382, 6.772], [8.59, 4.231, 7.645], [10.389, 1.69, 6.193], [6.499, 8.633, 9.547], [3.717, 4.89, 7.698], [0.492, 8.458, 6.527], [6.888, 6.894, 13.126], [9.237, 5.465, 9.94], [5.873, 2.459, 9.607], [9.095, 6.753, 15.198], [3.771, 9.014, 22.214], [4.536, 7.166, 14.694], [3.76, 4.046, 14.759], [1.316, 2.285, 16.239], [2.022, 2.613, 21.784], [2.022, 7.862, 21.781], [0.267, 3.877, 16.87], [7.274, 6.573, 22.15], [5.609, 8.179, 16.377], [3.771, 5.198, 20.683], [5.522, 7.862, 21.782], [8.938, 0.011, 16.709], [8.955, 2.9, 16.55], [3.759, 6.38, 16.369], [7.352, 5.408, 18.504], [0.276, -0.051, 20.683], [10.68, 7.962, 18.401], [2.047, 4.794, 16.858], [0.27, 3.764, 22.207], [5.521, 9.329, 20.394], [1.969, 1.52, 18.025], [5.449, 1.649, 18.084], [5.449, 6.74, 17.981], [1.424, 8.078, 14.148], [7.327, 4.043, 16.982], [8.96, 7.997, 16.307], [0.273, 6.574, 22.15], [3.773, 1.324, 22.156], [2.023, 4.078, 20.392], [7.251, 9.398, 16.974], [0.256, 9.355, 16.863], [9.024, 9.333, 20.39], [2.024, 1.351, 20.202], [9.025, 6.604, 20.196], [9.022, 2.611, 21.777], [0.273, 9.016, 22.208], [9.015, 1.505, 18.108], [7.269, 3.762, 22.203], [5.519, 1.35, 20.196], [7.273, 1.323, 22.147], [9.106, 6.79, 18.167], [2.074, 6.576, 17.893], [5.522, 6.601, 20.198], [7.64, 6.64, 14.547], [5.52, 2.612, 21.777], [9.021, 4.081, 20.389], [9.028, 1.353, 20.194], [0.272, 5.198, 20.682], [2.025, 6.6, 20.198], [7.272, 10.446, 20.681], [0.257, 0.22, 18.502], [3.772, 3.765, 22.21], [0.25, 2.733, 18.48], [7.271, 5.198, 20.682], [3.772, 10.447, 20.687], [3.896, 5.478, 18.589], [5.509, 0.143, 16.633], [2.751, 1.95, 12.396], [3.725, 8.121, 18.164], [3.839, 0.297, 18.54], [2.025, 9.326, 20.39], [9.023, 7.864, 21.778], [7.209, 0.182, 18.546], [3.772, 6.573, 22.154], [0.272, 1.323, 22.154], [5.52, 4.079, 20.387], [2.16, 10.33, 16.816], [7.273, 9.014, 22.207], [10.69, 5.404, 18.461], [7.288, 7.94, 18.303], [7.267, 2.683, 18.452], [0.419, 9.628, 14.923], [1.451, 7.672, 16.298], [9.165, 5.505, 16.315], [2.912, 6.755, 13.757], [3.497, 8.965, 15.07], [3.919, 9.488, 16.864], [4.032, 4.304, 16.451], [5.696, 2.968, 16.512], [1.434, 0.974, 14.176], [3.174, 4.904, 12.313], [1.066, 9.62, 9.973], [5.854, 5.405, 16.437]]}, "run_times": ["melt and quench of 2 cells with the learned potential PET-MAD, 64 runs (155 atoms): 2,238 to 5,243 s each on 4 vCPUs (AMD EPYC, Intel Xeon).", "r²SCAN relaxation, 128 runs (155 atoms): 98 to 640 s each on 16 vCPUs (AMD EPYC, Intel Xeon).", "HSE06 single point, 4 runs (155 atoms): 400 to 647 s each on 16 vCPUs (AMD EPYC)."]}